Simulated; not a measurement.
{"formula": "Mg2PdO4", "space_group": "Cmmm", "property": "surface energy and band edges", "of": {"face": "(0 1 0)", "termination": "half a plane of PdO2, with O at 2.01 Å beneath it as cut"}, "method": {"name": "r²SCAN on a slab, with HSE06 for the band edges that are marked so", "program": "dft", "known_error": "In our tests on ten faces, ionisation energies were on average 0.4 eV off in HSE06 and 0.8 in r²SCAN, and up to 1.1 and 1.7 too low (MgO), and seven faces' affinities 0.3 and 0.4 eV off on average, and up to 0.9 and 1.2; the surface energy is untested."}, "notes": ["The band edges are the crystal's own, and leave out the face's states in the gap.", "The cut leaves half of one plane on each side, and a face that ends in a whole plane can have very different values.", "The cut breaks 11.2 Mg–O (2.13 Å) and 5.6 Pd–O (2.01 Å) bonds per nm², for the two new faces together.", "The slab is bare and stoichiometric. A learned potential (PET-OMat) chose its cut and starting positions, from which r²SCAN relaxed it, with its middle held. A reconstruction may have been missed.", "The remaining notes are on the crystal's structure and ground state.", "In our tests on compounds of Rh, Ir, Pd, Pt or Au with oxygen or a halogen, the gap in r²SCAN was typically 30 to 50% narrower than HSE06's, which may itself be too wide."], "values": {"surface_energy_J_per_m2": 1.28, "ionisation_energy_eV": 6.66, "electron_affinity_eV": 4.67, "ionisation_energy_hse06_eV": 7.72, "electron_affinity_hse06_eV": 4.31, "gap_at_face_eV": 1.1, "filled_surface_states_above_valence_top_eV": 0.41, "empty_surface_states_below_conduction_bottom_eV": 0.47, "tensile_surface_stress_averaged_over_directions_N_per_m": 1.2, "outer_atoms_move_out_from_slab_middle_A": {"O": -0.06, "Pd": -0.03}}, "structure": {"cell": {"a": 5.951, "b": 8.487, "c": 3.001}, "sites": [["Mg", "4e", 0.25, 0.25, 0], ["Pd", "2c", 0.5, 0, 0.5], ["O", "4g", 0.2777, 0, 0], ["O", "4j", 0, 0.2635, 0.5]], "relaxed_in": "r²SCAN", "starting_structure": "a guess, made by putting other elements into another crystal's structure, and relaxing or resizing it with learned potentials", "slab": {"atoms": 84, "thickness_A": 25.5, "surface_cell": {"a": 3.0, "b": 11.9, "gamma": 90.0}}}, "ground_state": {"method": "r²SCAN", "program": "dft", "energy_above_hull_meV_per_atom": 0, "magnetic_order": "none"}, "notes_on_the_results": {"notes": ["Another cut of this face gives 1.36 J/m², as the mean of its two sides."]}, "run_times": {"this_property": ["The learned potential PET-OMat, first guess at the structure, which DFT may not use (7 atoms): 9 s on 4 vCPUs (AMD EPYC).", "The learned potential PET-OMat, screening and relaxations of candidate slabs, 3 runs (at most 128 atoms): from 66 s (1 face) to 5.3 min (13 faces) on 16 vCPUs, summing to 7.5 min.", "r²SCAN relaxation in a fixed cell, 8 runs (cell with vacuum): from 12 s (35 atoms, 9 k-points, 5 steps) to 32 s (84 atoms, 12 k-points, 5 steps) on 16 vCPUs (AMD EPYC), summing to 2.6 min.", "r²SCAN single point, 11 runs: from 7 s (7 atoms, 168 k-points) to 44 s (28 atoms, 50 k-points, cell with vacuum) on 4 vCPUs (AMD EPYC), summing to 4.1 min.", "r²SCAN single point, 7 runs (cell with vacuum): from 12 s (42 atoms, 16 k-points) to 26 s (84 atoms, 14 k-points) on 16 vCPUs (AMD EPYC), summing to 2.4 min.", "r²SCAN single point with band energies, 4 runs (cell with vacuum): from 31 s (56 atoms, 16 k-points, bands at 24 k-points) to 57 s (84 atoms, 14 k-points, bands at 23 k-points) on 16 vCPUs (AMD EPYC), summing to 2.9 min.", "r²SCAN single point with band energies, 2 runs (7 atoms, bands at 1 k-point): 6 s (128 k-points) and 6 s (96 k-points) on 4 vCPUs (AMD EPYC).", "HSE06 single point with band energies (7 atoms, 128 k-points, bands at 2 k-points): 14 s on 16 vCPUs (AMD EPYC).", "HSE06 single point, 4 runs (cell with vacuum): from 31 s (28 atoms, 18 k-points) to 96 s (56 atoms, 8 k-points) on 16 vCPUs (AMD EPYC), summing to 3.6 min.", "Together these used 5.4 vCPU-hours.", "These runs were for 4 cuts of its faces together."]}}